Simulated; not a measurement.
{"formula": "TaSi2", "space_group": "P6_422", "property": "relaxed structure and ground state", "method": {"name": "OFR2", "program": "VASP 6.6.1", "in_general": "The crystal is relaxed with density functional theory in VASP, a plane-wave PAW code, using OFR2, a meta-GGA functional that takes the density's Laplacian in place of the orbitals' kinetic energy, with spin. DFT starts from a learned potential's guess (PET-MAD or PET-OMat) where that lies near the starting structure, and from the starting structure too where the guess goes far. A few collinear magnetic orders are tried wherever a moment survives, and the relaxation keeps the starting symmetry unless such an order lowers it. All this is at 0 K, for perfectly ordered crystals, without zero-point energy, spin–orbit coupling, a Hubbard U or long-range dispersion forces. VASP gives the energies, forces and stresses, and our own optimiser moves the atoms and the cell, with the stress corrected for the finite cutoff. In our tests 14 of 17 magnets with up to four atoms gave a result, for 4 to 38 core-hours each, and most larger ones hadn't after three hours on 16 CPUs. Its stress missed its energy's slope by enough to move the volumes of elemental H, Mn and Fe by 4 to 5%, and its forces on Zr were noisy by up to 0.08 eV/Å. Two elements that it doesn't take here converged in it to energies that seem too low by over 0.1 eV per atom, and a compound could do the same.", "caveats": ["In our tests this functional took one or more elements, which it isn't run on, to energies that seem too low by over 0.1 eV per atom. A compound could do the same."]}, "structure": {"cell": {"a": 4.768, "c": 6.553}, "sites": [["Ta", "3c", 0.5, 0, 0], ["Si", "6i", 0.1588, 0.3176, 0]], "relaxed_in": "OFR2", "starting_structure": "a measured one from the Crystallography Open Database", "before_relaxation": {"space_group": "P6_422", "cell": {"a": 4.784, "c": 6.57}, "sites": [["Ta", "3c", 0.5, 0, 0], ["Si", "6i", 0.159, 0.318, 0]]}}, "values": {"volume_Å3_per_atom": 14.33, "density_g_per_cm3": 9.16, "formation_energy_eV_per_atom": -0.437, "band_gap_eV": 0.0, "magnetic_order": "none"}, "measured": ["Measured at an unlisted temperature: a = 4.784 Å and c = 6.570 Å (Materials Research Society Symposia Proceedings 646 N4.3.1, 2001; COD 1532207). The relaxed volume is 0.9% smaller. In the measured cell, the relaxed fractional coordinates put every atom within 0.01 Å of its measured place."], "notes_on_the_results": {"notes": ["Relaxed TaSi₂: space group P6_422, 9 atoms in the primitive cell, 14.33 Å³ per atom, 9.16 g/cm³", "Neighbours: Ta has 10 Si (4 at 2.60, 4 at 2.72 and 2 at 2.82 Å) and 4 Ta at 3.23 Å. Si has 5 Si (2 at 2.55, 1 at 2.62 and 2 at 2.82 Å) and 5 Ta (2 at 2.60, 2 at 2.72 and 1 at 2.82 Å).", "Formation energy: −0.437 eV per atom, from bcc Ta (space group Im-3m) and Si (space group Fd-3m).", "Magnetism: no moments. No lower state came from starting with parallel spins.", "Band gap (OFR2): none, so it is a metal. The density of states at the Fermi level, averaged over about 0.1 eV, is 0.34 per eV per atom."]}, "run_times": {"this_calculation": ["VASP, OFR2 single point, 4 runs (9 atoms): from 69 s (48 k-points, spin-polarised, light settings) to 3.2 min (486 k-points) on 4 vCPUs, summing to 8.3 min.", "The learned potential PET-OMat, finite-difference Hessian to precondition DFT's relaxation, 2 runs (9 atoms): 11 to 13 s each on 4 vCPUs (AMD EPYC).", "VASP, OFR2 relaxation, 2 runs (9 atoms): 2.4 min (245 k-points, 4 steps) and 2.9 min (486 k-points, 3 steps) on 16 vCPUs (AMD EPYC).", "VASP, OFR2 single point with band energies (9 atoms, 384 k-points, bands at 100 k-points): 89 s on 16 vCPUs (Intel Xeon).", "Together these used 2.4 vCPU-hours."]}}